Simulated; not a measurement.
{"formula": "Y3Ni4", "space_group": "Cmcm", "property": "relaxed structure and formation energy", "method": {"name": "r²SCAN", "program": "dft", "known_error": "On alloys and other crystals with few anions or none in our tests, it missed measured formation enthalpies by 0.05 eV per atom and volumes by 1.5% on average. Its competing phases and elements may have used any of our builds. Put on one zero, their energies agreed within 0.13 meV per atom in nine of ten, but about one magnetic run in fifty ended in another state."}, "notes": ["A learned potential took the relaxation's first steps, and DFT finished it. No distortion of lower symmetry was looked for, except any that an order of spins or orbitals brings, so the crystal may be unstable against one.", "The hull is built from a list of measured and predicted phases of these elements, in the same method. Most of those were relaxed by a learned potential and then loosely by DFT, which in a few left the potential's cell as it was.", "In our tests the cohesive energies of 22 transition metals missed by 0.4 eV per atom on average, and a compound carries its elements' errors in proportion.", "The states at the Fermi level are averaged over about 0.1 eV.", "A label such as Y1 counts that element's sites, in the structure's order.", "The formation energy is relative to hcp Y (ferromagnetic in r²SCAN, unlike the real metal; the moments lower that metal by about 40 meV per Y atom) and ferromagnetic fcc Ni."], "structure": {"cell": {"a": 4.042, "b": 9.716, "c": 12.934}, "sites": [["Y", "4c", 0, 0.0022, 0.25], ["Y", "8f", 0, 0.2848, 0.1023], ["Ni", "4a", 0, 0, 0], ["Ni", "4c", 0, 0.7048, 0.25], ["Ni", "8f", 0, 0.429, 0.5847]], "relaxed_in": "r²SCAN", "before_relaxation": {"source": "a calculated one from the Alexandria database", "space_group": "Cmcm", "cell": {"a": 4.083, "b": 9.754, "c": 13.021}, "sites": [["Y", "4c", 0, 0.0014, 0.25], ["Y", "8f", 0, 0.2854, 0.1021], ["Ni", "4a", 0, 0, 0], ["Ni", "4c", 0, 0.707, 0.25], ["Ni", "8f", 0, 0.4279, 0.5867]]}}, "values": {"formation_energy_eV_per_atom": -0.349, "energy_above_hull_meV_per_atom": 24, "cohesive_energy_eV_per_atom": 4.77, "band_gap_eV": 0.0, "states_at_fermi_level_per_eV_per_atom": 0.7, "unenhanced_sommerfeld_coefficient_mJ_per_K2_per_mol_of_atoms": 1.64, "density_g_per_cm3": 6.56, "volume_Å3_per_atom": 18.14, "magnetic_order": "none", "dimensions_of_bonding": 3, "is_polar": false, "nearest_neighbours_Å": {"Ni–Ni": 2.4, "Y–Ni": 2.79}, "neighbours": {"Y1": "9 Ni at 2.82 to 3.23 Å and 6 Y (2 at 3.35 and 4 at 3.49 Å)", "Y2": "9 Ni at 2.79 to 3.19 Å and 5 Y (1 at 3.35, 2 at 3.40 and 2 at 3.49 Å)", "Ni1": "4 Ni at 2.40 Å and 8 Y (2 at 3.07, 4 at 3.19 and 2 at 3.23 Å) [icosahedron]", "Ni2": "2 Ni at 2.50 Å (117° apart) and 7 Y (2 at 2.82 and 5 at 2.89 Å)", "Ni3": "4 Ni (2 at 2.40, 1 at 2.50 and 1 at 2.59 Å) and 6 Y at 2.79 to 3.02 Å"}, "lowest_mixture_of_other_formulas": [{"formula": "YNi", "space_group": "Pnma", "share_of_atoms": 0.605, "formation_energy_eV_per_atom": -0.374, "structure_is_from": "the Materials Project"}, {"formula": "Y15Ni32", "space_group": "F-43m", "share_of_atoms": 0.395, "formation_energy_eV_per_atom": -0.371, "structure_is_from": "the Materials Project"}], "energy_above_that_mixture_meV_per_atom": 24}, "notes_on_the_results": {"notes": ["Another structure of this formula, one built by analogy with a form of Y₃Co₄, in space group Immm, lies 15 meV per atom below the crystal. That structure has a formation energy of −0.365 eV per atom and 18.8 Å³ per atom, and is listed with 7 atoms in its primitive cell. On its own mesh of k-points, that structure's gap is zero in r²SCAN.", "The relaxed crystal is itself among the listed phases, one from Alexandria.", "Weak moments appear on a coarse mesh of k-points, but the finest leaves only a net 0.10 μB in its cell of 14 atoms, which counts as a trace."]}, "run_times": {"relaxation_and_ground_state": ["The learned potential PET-OMat, first guess at the structure, which DFT may not use (14 atoms): 13 s on 4 vCPUs (Intel Xeon).", "r²SCAN single point, 10 runs: from 11 s (14 atoms, 180 k-points, light settings) to 3.8 min (14 atoms, 384 k-points, spin-polarised) on 4 vCPUs, summing to 12 min.", "r²SCAN single point (28 atoms, 90 k-points, spin-polarised, light settings): 34 s on 16 vCPUs (AMD EPYC).", "r²SCAN relaxation (14 atoms, 160 k-points, spin-polarised, 5 steps): 1.9 min on 4 vCPUs (Intel Xeon 6975P-C).", "r²SCAN single point with band energies (14 atoms, 160 k-points, bands at 198 k-points): 31 s on 16 vCPUs (AMD EPYC).", "Together these used 72 vCPU-minutes."]}}